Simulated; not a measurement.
{"fragment": "SiH3SiH2", "formula": "Si2H5", "covered_by": "Br*, 10 in the cell, or 7.4 a nm²", "face": "Mo₃Si(110)", "about": "Part of a network of reactions for the thermal atomic layer deposition of Mo3Si on itself. The slab was cut from the crystal at rev-vdW-DF2's lattice (a = 4.891 Å), and is 6.7 Å thick, with its lowest 44% of atoms held and Si outermost. In rev-vdW-DF2 it had the lowest surface energy of 15 endings of 5 low-index faces that aren't polar, each in its smallest cell, at chemical potentials midway between those of the film's equilibria with its two neighbouring solids. In rev-vdW-DF2's tests of this slab with Cl, CO and an adatom, a finer k-mesh than the energies' moved an energy of adsorption by up to 0.008 eV (0.5%), a wider cell (where the site was the same) by 0.005 eV (0.3%), and more held layers by 0.05 eV (3.1%), where the percentages are of those energies' mean size.", "method": "Plane-wave PAW DFT in our DFT code. rev-vdW-DF2 made the structures and vibrations, from starts that learned potentials proposed, and r²SCAN+rVV10, optB88-vdW and RPBE are single points on those structures. optB88-vdW is close kin to rev-vdW-DF2, so their agreement shows little. RPBE has no dispersion, so it binds large fragments too weakly, to the slab and to each other. A star marks what is adsorbed. Energies are electronic, with no zero-point energy unless they say so. PET-MAD ran with D3 dispersion. The slab is Mo48Si24, with its lowest 32 atoms held, in a cell of 1.35 nm² by 25 Å, with a dipole correction. Its k-mesh is 2×2 shifted for structures and 3×3 shifted for energies, which are extrapolated from a Gaussian smearing of 0.2 eV. Each energy had a search for lower electronic states. rev-vdW-DF2's also tested for a magnet, and the other methods have spin only where it found one. In a bond or a structure the slab's atoms are marked (s) and the layer's (l), and z is from the slab's highest atom under the layer alone. Atoms count as bonded within 1.22 times the sum of their covalent radii plus 0.1 Å, and hollows of different stacking aren't told apart. Wavenumbers are with the slab held still, so by the reduced mass the stretch of a bond to one of its atoms is too low, by up to about half where that atom is much the lighter. The layer is held still too, so the stretch of a heavy atom's bond to one of its light atoms can be several times too low. The layer's copies are spectators, and whatever the equation names is added to them. Every structure has that same count, which stay whole on the slab but are arranged anew, and its energy is taken against the layer alone, as its own search arranged it, which needn't be the lowest way. What is added can squeeze the spectators into the rest of a small cell, which can cost more than on a wide face at this coverage. Only a metal atom that is added, bare or in a complex, may bond to spectators, and not if one of its ligands is their like. Any other bond to one counts as another species, and so as another step. Whether such a layer would form, or last at a process's temperature, isn't tested here.", "the_layer_alone_in_rev-vdW-DF2": {"copies_by_their_bonds": {"Br to 1 Mo and 1 Si": 6, "Br to 1 Mo": 2, "Br to 1 Si": 2}}, "known_errors": ["Against 9 binding energies of H, O and small molecules on Ru, Rh and Ir, derived from measurements, the mean absolute error was 0.33 eV (29% of the mean size) in rev-vdW-DF2, 0.49 (43%) in r²SCAN+rVV10, 0.33 (29%) in optB88-vdW and 0.29 (25%) in RPBE. In rev-vdW-DF2, all of them were too strong. RPBE's error is mostly that of NH₃ and two alkanes, which it binds too weakly or not at all. In rev-vdW-DF2, 7 differences between them of over 0.2 eV (0.61 on average) were 25% off, and 100% had the right sign. So rev-vdW-DF2 missed our pass mark (0.2 eV and 25%, with differences under 50% off and 85% right in sign). Trends between faces are barely tested. No measured case had a halogen, a precursor or a large ligand, or was on Mo or a compound.", "That check is of clean faces. Among spectators only two values were checked, water's binding among O on Ru and CO's barrier to burning among O on Rh (with 0.44 of a layer, against the measured 0.5), and the mean absolute error was 0.18 eV (20% of the mean size) in rev-vdW-DF2, 0.33 (37%) in r²SCAN+rVV10, 0.18 (21%) in optB88-vdW and 0.27 (30%) in RPBE. These are too few for a pass.", "A lower arrangement may exist. A fragment that is no step's reactant has seldom had such a start.", "Of 161 random states and tops on covered faces, a search twice as long from another seed found one lower by over 0.1 eV for 29 (18%), by 1.12 eV at most, and only a higher one for 25. It found one for 1 of the 2 that had none.", "In 14 random cases with no spin in the narrower cells, VASP's r²SCAN+rVV10 gave the saddles' heights over their two ends within 0.008 eV of this program's on average (1.0% of their mean size), and 0.04 eV at worst."], "search": "The learned potential PET-MAD relaxed 64 starts, and then 32 changes to the lowest. Some were set aside, as it bonded to a spectator (20 starts); a spectator rose out of contact with the slab (11 starts); it broke up (5 starts). Another learned potential relaxed the lowest again. DFT relaxed 5 of the proposed structures.", "reaction": "2 SiH4(g) → SiH3SiH2* + 1.5 H2(g)", "its_energy_eV": {"covered": {"rev-vdW-DF2": 0.13, "r²SCAN+rVV10": 0.14, "optB88-vdW": 0.2, "RPBE": 1.29, "range": "1.16 eV, 264% of their mean size (0.07 eV without RPBE)", "signs": "agree"}, "clean": {"rev-vdW-DF2": -1.93, "r²SCAN+rVV10": -2.07, "optB88-vdW": -1.66, "RPBE": -1.08}}, "rise_from_the_clean_face_eV": {"rev-vdW-DF2": 2.07, "r²SCAN+rVV10": 2.21, "optB88-vdW": 1.86, "RPBE": 2.37, "range": "0.51 eV, 24% of their mean size (0.35 eV without RPBE)", "signs": "agree"}, "in_rev-vdW-DF2": {"bonded": "Si to 1 Mo and 1 Si; H to 1 Mo", "bonded_on_the_clean_face": "Si to 2 Mo and 1 Si; H to 1 Mo (×2); Si to 2 Mo and 2 Si", "bonds_to_the_slab_Å": {"Si1–Si(s)": [2.33], "Si1–Mo(s)": [2.79], "H3–Mo(s)": [1.89]}, "own_bonds_Å": {"Si1–H2": 1.49, "Si1–H3": 1.61, "Si1–Si4": 2.36, "Si4–H5": 1.49, "Si4–H6": 1.49, "Si4–H7": 1.5}, "bader_charge_e": 0.11, "bader_charges_e": {"Si1": 1.06, "H2": -0.63, "H3": -0.57, "Si4": 2.15, "H5": -0.63, "H6": -0.63, "H7": -0.64}, "work_function_eV": {"the_layer_alone": 5.41, "with_it": 5.3}, "wavenumbers_cm-1": "44 85 130 175 196 259 443 476 503 515 676 728 832 901 916 1308 1480 2138 2169 2172 2183", "to_the_nearest_spectators_Å": ["H2–Br(l) 2.87", "H3–Br(l) 3.01", "Si4–Br(l) 3.32"], "structure_Å": "Si1 0.00 0.00 1.65; H2 -1.31 -0.70 1.72; H3 -0.35 1.46 1.07; Si4 0.80 0.31 3.85; H5 2.20 -0.18 3.96; H6 0.67 1.72 4.29; H7 -0.10 -0.56 4.67; Mo(s) -0.37 1.26 -0.81; Si(s) 1.30 -0.79 -0.12; Br(l) -4.09 -1.41 1.60; Br(l) 0.05 4.39 1.64; Br(l) 2.69 2.12 1.80"}, "doubts": ["Some of these results are doubtful; see the notes after them."], "notes_on_the_results": {"doubts": ["In rev-vdW-DF2 1 of 5 starts of SiH3SiH2* didn't stay as they were. The lowest of those bonded to a spectator, or changed or pushed off one, 0.36 eV below the given state, which may be short-lived."]}, "run_times": ["a search for a fragment's layers with the learned potential PET-MAD (92 atoms): 2,892 s on 16 vCPUs (AMD EPYC).", "anneals by molecular dynamics, and relaxations with a learned potential, and not DFT (82 atoms): 86 s on one shared H100.", "relaxations with a learned potential, and not DFT, 2 runs (82 to 89 atoms): 1 to 2 s each on one shared H100.", "rev-vdW-DF2 relaxation of a slab in our DFT code, 10 runs (82 to 89 atoms): 75 to 193 s each on 16 vCPUs (AMD EPYC, Intel Xeon).", "rev-vdW-DF2 single point on a slab in our DFT code, with a search for lower electronic states, 5 runs (82 to 89 atoms): 21 to 716 s each on 16 vCPUs (AMD EPYC, Intel Xeon).", "a search for a fragment's poses with the learned potential PET-MAD (79 atoms): 148 s on 16 vCPUs (AMD EPYC).", "a search for a fragment's poses among spectators with the learned potential PET-MAD (89 atoms): 256 s on 16 vCPUs (AMD EPYC).", "r²SCAN+rVV10 single point on a slab in our DFT code, with a search for lower electronic states, 2 runs (82 to 89 atoms): 125 to 149 s each on 16 vCPUs (AMD EPYC).", "optB88-vdW single point on a slab in our DFT code, with a search for lower electronic states, 2 runs (82 to 89 atoms): 44 to 120 s each on 16 vCPUs (AMD EPYC, Intel Xeon).", "RPBE single point on a slab in our DFT code, with a search for lower electronic states, 2 runs (82 to 89 atoms): 43 to 86 s each on 16 vCPUs (AMD EPYC, Intel Xeon).", "rev-vdW-DF2 force constants of an adsorbate by finite differences in our DFT code, 2 runs (89 atoms): 230 to 307 s each on 16 vCPUs (AMD EPYC)."]}